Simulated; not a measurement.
{"formula": "C13H16BNO2", "space_group": "C2/c", "property": "spin–orbit splittings at the band edges", "method": {"name": "r²SCAN with spin–orbit coupling", "program": "dft", "known_error": "In our tests on 11 semiconductors with no atom heavier than tellurium, r²SCAN's split-off energies were typically 5% under the measured ones (in Carrier and Wei, arXiv:cond-mat/0403409), while its gaps are usually too narrow, and its spin splittings have had only one test against measurement (Sakano et al., arXiv:1205.3005)."}, "notes": ["The bands, and so the gap, were made self-consistent with spin–orbit coupling, with no atom moved.", "The crystal has an inversion, which with time reversal keeps every level twofold, so no band's spins are split.", "Coordinates of k are in the reciprocal axes of the conventional cell.", "The remaining notes are on the crystal's structure and ground state.", "In a crystal of molecules, the gap in r²SCAN+rVV10 was typically 35 to 45% narrower than by G₀W₀ in our tests."], "values": {"r²SCAN_gap_without_the_coupling_eV": 3.92, "r²SCAN_gap_with_the_coupling_eV": 3.92, "valence_top_at": "near k = (0.46, 0, 0.21)", "conduction_bottom_at": "Γ", "valence_spin_splitting_meV": 0, "valence_spin_splitting_coefficient_α_eV_Å": 0, "conduction_spin_splitting_meV": 0, "conduction_spin_splitting_coefficient_α_eV_Å": 0}, "structure": {"cell": {"a": 10.851, "b": 13.241, "c": 10.042, "beta": 120.77}, "sites": [["C", "4e", 0, 0.0821, 0.25], ["C", "4e", 0, 0.2925, 0.25], ["C", "4e", 0, 0.8895, 0.25], ["C", "8f", 0.0755, 0.2381, 0.3887], ["C", "8f", 0.0763, 0.1336, 0.3905], ["C", "8f", 0.0786, 0.4283, 0.8213], ["C", "8f", 0.1014, 0.3622, 0.9548], ["C", "8f", 0.1917, 0.4063, 0.7785], ["H", "8f", 0.0343, 0.3872, 1], ["H", "8f", 0.0758, 0.2837, 0.9173], ["H", "8f", 0.1349, 0.2786, 0.4972], ["H", "8f", 0.1365, 0.0917, 0.4975], ["H", "8f", 0.1775, 0.4527, 0.6816], ["H", "8f", 0.1888, 0.3268, 0.7482], ["H", "8f", 0.2135, 0.3659, 0.0479], ["H", "8f", 0.2025, 0.0785, 0.1209], ["B", "4e", 0, 0.4098, 0.25], ["O", "8f", 0.0985, 0.4661, 0.3727], ["N", "4e", 0, 0.9779, 0.25]], "relaxed_in": "r²SCAN+rVV10", "starting_structure": "a measured one from the Crystallography Open Database"}, "ground_state": {"method": "r²SCAN+rVV10", "program": "dft", "energy_above_hull_meV_per_atom": 209, "magnetic_order": "none"}, "notes_on_the_results": {"notes": ["Without the coupling, neither edge is a threefold level that lies clear of the other bands, so no split-off energy is given.", "The remaining notes are on the crystal's structure and ground state.", "Its volume ends 7% smaller than in the measured structure from which it began. The calculation leaves out thermal and zero-point expansion."]}, "run_times": {"this_property": ["r²SCAN single point, 2 runs (66 atoms): 5 s (3×3×3 k-mesh) and 32 s (75 k-points) on 16 vCPUs.", "r²SCAN single point with band energies, 3 runs (66 atoms, 3×3×3 k-mesh): from 9 s (bands at 20 k-points) to 13 s (bands at 60 k-points) on 16 vCPUs (AMD EPYC), summing to 33 s.", "r²SCAN+SOC single point with band energies (66 atoms, 3×3×3 k-mesh, with a search for the band edges over many further k-points): 19 s on 16 vCPUs (AMD EPYC).", "Together these used 24 vCPU-minutes."]}}